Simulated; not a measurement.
{"formula": "PdIn4", "space_group": "P4/mmm", "property": "relaxed structure and formation energy", "method": {"name": "r²SCAN", "program": "dft", "known_error": "On alloys and other crystals with few anions or none in our tests, it missed measured formation enthalpies by 0.05 eV per atom and volumes by 1.5% on average. Its competing phases and elements may have used any of our builds. Put on one zero, their energies agreed within 0.13 meV per atom in nine of ten, but about one magnetic run in fifty ended in another state."}, "notes": ["The hull is built from a list of measured and predicted phases of these elements, in the same method. Most of those were relaxed by a learned potential and then loosely by DFT, which in a few left the potential's cell as it was.", "In our tests the cohesive energies of 22 transition metals missed by 0.4 eV per atom on average, and a compound carries its elements' errors in proportion.", "The states at the Fermi level are averaged over about 0.1 eV.", "The formation energy is relative to fcc Pd (ferromagnetic in r²SCAN, unlike the real metal; the moments lower that metal by about 10 meV per Pd atom) and tetragonal In."], "structure": {"cell": {"a": 4.497, "c": 6.115}, "sites": [["Pd", "1a", 0, 0, 0], ["In", "4i", 0, 0.5, 0.2611]], "relaxed_in": "r²SCAN", "before_relaxation": {"source": "a calculated one from the Alexandria database", "space_group": "P4/nbm", "origin_choice": 2, "cell": {"a": 6.411, "c": 5.917}, "sites": [["Pd", "2a", 0.25, 0.25, 0], ["In", "8m", 0.068, 0.932, 0.2623]]}}, "values": {"formation_energy_eV_per_atom": -0.261, "energy_above_hull_meV_per_atom": 51, "cohesive_energy_eV_per_atom": 3.0, "band_gap_eV": 0.0, "states_at_fermi_level_per_eV_per_atom": 0.41, "unenhanced_sommerfeld_coefficient_mJ_per_K2_per_mol_of_atoms": 0.98, "density_g_per_cm3": 7.6, "volume_Å3_per_atom": 24.73, "magnetic_order": "none", "dimensions_of_bonding": 3, "is_polar": false, "nearest_neighbours_Å": {"Pd–In": 2.76}, "neighbours": {"Pd": "8 In at 2.76 Å [cube]", "In": "2 Pd at 2.76 Å and 6 In (1 at 2.92, 4 at 3.18 and 1 at 3.19 Å)"}, "lowest_mixture_of_other_formulas": [{"formula": "Pd3In7", "space_group": "Im-3m", "share_of_atoms": 0.667, "formation_energy_eV_per_atom": -0.458, "structure_is_from": "the Materials Project"}, {"formula": "In", "space_group": "Cmce", "share_of_atoms": 0.333, "formation_energy_eV_per_atom": -0.019, "lies_below_the_elements_reference": true, "structure_is_by_analogy": true}], "energy_above_that_mixture_meV_per_atom": 51}, "notes_on_the_results": {"notes": ["DFT reaches this structure both by itself and after a learned potential has taken the relaxation's first steps. No distortion of lower symmetry was looked for, except any that an order of spins or orbitals brings, so the crystal may be unstable against one.", "The crystal's relaxation began in space group P4/nbm with 10 atoms in the primitive cell, and ended within 0.03 Å of the higher symmetry of space group P4/mmm.", "No other structure of this formula was found to lie lower.", "No moments survive from a start with parallel spins."]}, "run_times": {"relaxation_and_ground_state": ["The learned potential PET-MAD, first guess at the structure, which DFT may not use (10 atoms): 14 s on 4 vCPUs (AMD EPYC).", "r²SCAN single point, 8 runs: from 6 s (5 atoms, 256 k-points, light settings) to 15 s (10 atoms, 128 k-points, spin-polarised, light settings) on 4 vCPUs (AMD EPYC), summing to 89 s.", "r²SCAN relaxation, 4 runs: from 13 s (5 atoms, 294 k-points, 5 steps) to 28 s (10 atoms, 150 k-points, 7 steps) on 4 vCPUs (AMD EPYC), summing to 74 s.", "r²SCAN relaxation, 4 runs (10 atoms): from 7 s (150 k-points, 2 steps) to 20 s (180 k-points, 11 steps) on 16 vCPUs (AMD EPYC), summing to 46 s.", "r²SCAN single point with band energies (5 atoms, 360 k-points, bands at 186 k-points): 14 s on 4 vCPUs (AMD EPYC).", "Together these used 25 vCPU-minutes."]}}